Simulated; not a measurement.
{"formula": "Ni0.75Zn0.25TiO3", "space_group": "R-3", "property": "random alloy", "of": {"alloy": "Ni1-xZnxTiO3", "x": 0.25}, "method": {"name": "r²SCAN+U (U = 2.4 eV on Ni and 1.4 eV on Ti) on a special quasirandom cell of 80 atoms, at 0 K and without the entropy of mixing; the gap is HSE06's without spin–orbit coupling, from that cell's highest filled level to its lowest empty one", "program": "The DFT code, and icet 4.0 for the arrangement", "known_error": "In our tests on 44 magnetic insulators of 3d metals, HSE06 missed the measured gap, mostly an edge of absorption, by 0.7 eV on average, and was usually too wide."}, "notes": ["The gap is that of one small arrangement, whose outermost levels may lie on a few atoms, so it can differ in a larger cell.", "In our tests two codes' mixing energies differed by up to 1.3 meV per atom, which here would be 0.03 eV in the interaction parameter.", "r²SCAN+U can choose the wrong magnetic order for an end member, or give one to a crystal that really has none.", "The cell holds only 4 Zn atoms, so it is a rough stand-in for a random alloy.", "The distances are means over each shared site's 6 nearest atoms.", "The formation energy is relative to Ni's fitted energy, hcp Zn, Ti's fitted energy and O₂'s fitted energy.", "The TiO₂ on the hull lies 8 meV per atom below its usual form, which is in space group P4_2/mnm (COD 9001681)."], "values": {"band_gap_eV": 4.32, "mixing_energy_meV_per_atom": 0.7, "interaction_parameter_eV_per_shared_site": 0.018, "formation_energy_eV_per_atom": -2.528, "net_spin_moment_μB_per_atom": 0.0, "mean_sizes_of_spin_moments_in_atomic_spheres_μB": {"Ni": 1.69}, "density_g_per_cm3": 5.1, "volume_Å3_per_atom": 10.17, "volume_above_vegards_law_percent": 0.0, "mean_nearest_neighbour_distances_Å": {"Ni–O": 2.08, "Zn–O": 2.11}}, "structure": {"cell": {"a": 5.051, "c": 13.812}, "sites": [[{"Ni": 0.75, "Zn": 0.25}, "6c", 0, 0, 0.147], ["Ti", "6c", 0, 0, 0.3554], ["O", "18f", 0.0168, 0.7021, 0.2536]], "relaxed_in": "r²SCAN+U", "starting_structure": "one between the relaxed NiTiO3 and ZnTiO3, both begun in the structure of NiTiO3, which is a measured one from the Crystallography Open Database"}, "ground_state": {"method": "r²SCAN+U", "program": "dft", "energy_above_hull_meV_per_atom": 10}, "notes_on_the_results": {"notes": ["Among measured and predicted phases the hull is of NiTiO3 (R-3), ZnNiTiO4 (P4_122) and TiO2 (I4_1/amd), and lies 9 meV per atom below the end members in this structure, from which the mixing energy is taken.", "The cell's spins were started in the antiferromagnetic order that was found for NiTiO3. No other start was tried, so a lower state may exist, and a real alloy's spins may be disordered. The mixing energy is taken from each end member's own lowest state, which for ZnTiO3 has no moments.", "The search for the arrangement kept half of the Zn atoms on the sites of each direction of spin, as a random alloy has them on average.", "The structure is the supercell's average, in NiTiO3's symmetry, and the atoms lie up to 0.12 Å from its sites. A learned potential took the relaxation's first steps, and DFT finished it."]}, "run_times": {"this_property": ["r²SCAN+U single point, 8 runs: from 5 s (10 atoms, 98 k-points, spin-polarised) to 11 s (20 atoms, 49 k-points, spin-polarised, light settings) on 4 vCPUs, summing to 67 s.", "r²SCAN+U single point, 8 runs (spin-polarised): from 6 s (20 atoms, 64 k-points, light settings) to 5.3 min (80 atoms, 60 k-points) on 16 vCPUs, summing to 6.2 min.", "r²SCAN+U relaxation (10 atoms, 98 k-points, spin-polarised, 7 steps): 17 s on 4 vCPUs (Intel Xeon Platinum 8488C).", "r²SCAN+U relaxation (80 atoms, 3×3×3 k-mesh, spin-polarised, 5 steps): 8.4 min on 16 vCPUs (Intel Xeon).", "r²SCAN+U single point with band energies, 3 runs (spin-polarised): from 12 s (20 atoms, 256 k-points, bands at 46 k-points) to 20 min (80 atoms, 60 k-points, bands at 22 k-points) on 16 vCPUs, summing to 28 min.", "r²SCAN+U single point with band energies, 2 runs (20 atoms, 256 k-points, spin-polarised): 3 s (bands at 31 k-points) and 3 s (bands at 30 k-points) on one H100 GPU.", "The learned potential PET-MAD, first guess at the structure, which DFT may not use (10 atoms): 7 s on 4 vCPUs (AMD EPYC).", "r²SCAN+U single point, 2 runs (10 atoms): 12 s (98 k-points, spin-polarised) and 14 s (432 k-points) on 4 vCPUs (Intel Xeon).", "r²SCAN+U relaxation (10 atoms, 98 k-points, 6 steps): 14 s on 4 vCPUs (Intel Xeon).", "r²SCAN+U single point with band energies, 3 runs (10 atoms, 432 k-points): from 15 s (bands at 91 k-points) to 20 s (bands at 45 k-points) on 4 vCPUs (Intel Xeon), summing to 53 s.", "The learned potential PET-OMat, relaxations of the shaken end members, with the choice of their supercell (80 atoms): 31 s on 4 vCPUs (AMD EPYC).", "icet and the learned potential PET-OMat, search for a special quasirandom structure, and its relaxation to start DFT from, 2 runs (80 atoms): 28 to 38 s each on 4 vCPUs (AMD EPYC).", "HSE06 single point with band energies (80 atoms, 8 k-points, bands at 2 k-points, spin-polarised): 3.4 min on 32 vCPUs (Intel Xeon).", "Together these used 13 vCPU-hours and 6 s of an H100.", "Its runs, timed or not, include those on its pure end members."]}}